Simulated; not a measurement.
{"material": "amorphous Al₀.₉Hf₀.₁O₁.₅₅ on monolayer WS₂", "family": "amorphous insulators on monolayer channels", "design": {"channel": "WS2", "host": "Al", "guest": "Hf", "share": 0.1, "nitrogen": 0}, "what": "one cell of amorphous Al₀.₉Hf₀.₁O₁.₅₅", "formula": "Al42Hf5O73", "method": "Quenched from the melt with the learned potential PET-MAD, which also gave the vibrations, and relaxed with its cell in r²SCAN (our DFT code). The gap with vibrations is from one snapshot, so its difference from the gap at rest is noisy. A gap is at Γ. It passes over one filled level for every 20 anions, and up to as many empty ones that are spread over fewer than ten atoms. Our DFT code is version 0.2.0, and VASP is version 6.6.1, in our patched build r10. PET-MAD gives forces in two ways, as the gradient of its energy and by a quicker direct prediction, which needn't agree with it. This cell was quenched with the gradient, and the glasses in the method's own check against measurements with the direct forces. The optical permittivity is from r²SCAN in VASP.", "check_against_measurements": {"summary": "This method failed its check, against 20 barriers for holes by photoemission on MoS₂ and WS₂ of one or more layers. A change of insulator was 1.31 eV off (root mean square), where 0.5 was allowed and predicting no change gives 1.28. The values were 1.0 eV off, and the worst, one each of TiO₂ and ZnO, 2.5 eV. Three changes of channel on silica were 0.95 eV off, against 0.57. Six conduction edges by internal photoemission were from 0.4 eV too low to 1.4 eV too high. These figures are from before hydrogen was tethered to the anions in the melt. The channel's gap, which the barrier for electrons subtracts, is unchecked, as are the density, the permittivity and the bonds.", "properties": {}}, "caveats": ["By our own rule, a cell is partly crystallised if its cations' strongest Bragg peak is over half a perfect crystal's. Glassy ones have 0.15 to 0.4 of it, and some lie between.", "The hybrid's gaps of these glasses can miss those of real films by about 2 eV either way. Silica's is 9.9 eV against a measured 8.9 (Afanas'ev and Stesmans, 2000)."], "quench_ps": 13.8, "partly_crystallised": false, "density_g_cm3": 3.679, "optical_permittivity_zz": 2.751, "gap_ev": {"r2scan": 4.307, "hse06": 5.371, "dielectric_dependent_pbe0": 7.237, "dielectric_dependent_pbe0_with_vibrations": 6.992}, "cations": {"Al": {"anions_around": 4.429, "median_bond_angstrom": 1.802}, "Hf": {"anions_around": 6.4, "median_bond_angstrom": 2.13}}, "largest_force_left_ev_angstrom": 0.02, "structure_from_learned_potential": {"lattice_angstrom": [[11.374, 0.0, 0.0], [0.0, 11.374, 0.0], [0.0, 0.0, 11.374]], "sites_fractional": [["O", 0.7171, 0.5871, 0.2541], ["O", 0.3886, 0.0533, 0.5545], ["O", 0.1245, 0.6569, 0.3592], ["O", 0.7217, 0.9079, 0.8789], ["Al", 0.6579, 0.284, 0.4162], ["O", 0.04, 0.5561, 0.7293], ["Al", 0.5877, 0.5595, 0.8088], ["O", 0.7549, 0.52, 0.5763], ["Al", 0.5145, 0.2555, 0.2277], ["O", 0.111, 0.2997, 0.3082], ["O", 0.2746, 0.4483, 0.4402], ["O", 0.7701, 0.1799, 0.3953], ["Al", 0.6598, 0.0416, 0.8185], ["O", 0.1828, 0.1175, 0.1771], ["Al", 0.4879, 0.0616, 0.4258], ["O", 0.3406, 0.6367, 0.0397], ["Al", 0.7691, 0.4367, 0.2068], ["Al", 0.0941, 0.0268, 0.2597], ["Al", 0.2405, 0.811, 0.7786], ["Al", 0.4034, 0.8136, 0.2919], ["Al", 0.5771, 0.8411, 0.868], ["O", 0.3013, 0.1229, 0.7589], ["Al", 0.8781, 0.7841, 0.5127], ["Al", 0.164, 0.3442, 0.4433], ["O", 0.1912, 0.4896, 0.9224], ["Al", 0.3918, 0.999, 0.7027], ["Al", 0.0678, 0.904, 0.9294], ["O", 0.8639, 0.6654, 0.8933], ["Al", 0.0407, 0.7734, 0.1218], ["O", 0.2001, 0.2176, 0.5314], ["O", 0.5305, 0.2057, 0.3789], ["Al", 0.9881, 0.3322, 0.2143], ["O", 0.9641, 0.4468, 0.9261], ["O", 0.7303, 0.0417, 0.1731], ["O", 0.6198, 0.0112, 0.5083], ["O", 0.3056, 0.6421, 0.5433], ["Al", 0.7678, 0.7328, 0.2256], ["Al", 0.3546, 0.5538, 0.1655], ["O", 0.5131, 0.9278, 0.3394], ["O", 0.324, 0.5018, 0.7435], ["O", 0.0201, 0.8473, 0.4728], ["O", 0.3313, 0.7112, 0.8445], ["Al", 0.7399, 0.3924, 0.6678], ["Al", 0.2625, 0.0879, 0.4656], ["O", 0.951, 0.0593, 0.3083], ["O", 0.5396, 0.2972, 0.0739], ["O", 0.8526, 0.2694, 0.1921], ["O", 0.8457, 0.9473, 0.5215], ["O", 0.1237, 0.3093, 0.732], ["O", 0.5304, 0.742, 0.2297], ["O", 0.5058, 0.091, 0.1592], ["Al", 0.1358, 0.8164, 0.3777], ["Hf", 0.341, 0.8125, 0.0158], ["O", 0.8911, 0.3642, 0.6761], ["O", 0.1355, 0.0189, 0.4165], ["O", 0.6499, 0.3584, 0.279], ["O", 0.0393, 0.3961, 0.5169], ["O", 0.1006, 0.873, 0.2364], ["O", 0.5842, 0.136, 0.9022], ["Hf", 0.609, 0.9218, 0.1717], ["Al", 0.8205, 0.1301, 0.2563], ["Al", 0.0065, 0.2765, 0.6211], ["Hf", 0.9311, 0.5355, 0.5773], ["O", 0.5441, 0.5506, 0.4312], ["Al", 0.6303, 0.6254, 0.539], ["O", 0.0834, 0.3337, 0.0935], ["Al", 0.2651, 0.2507, 0.676], ["O", 0.5484, 0.5576, 0.6601], ["O", 0.5299, 0.951, 0.7618], ["O", 0.5128, 0.7742, 0.5146], ["O", 0.1611, 0.8219, 0.0243], ["O", 0.9228, 0.4694, 0.2499], ["O", 0.0708, 0.6143, 0.1299], ["O", 0.2464, 0.4489, 0.1602], ["Hf", 0.3965, 0.4846, 0.5942], ["O", 0.3427, 0.1219, 0.0102], ["Al", 0.4951, 0.1598, 0.0152], ["Al", 0.8045, 0.8022, 0.9612], ["Al", 0.5621, 0.5966, 0.2836], ["Al", 0.8237, 0.5058, 0.9234], ["O", 0.5015, 0.5065, 0.1685], ["O", 0.7232, 0.7495, 0.5124], ["O", 0.7219, 0.7904, 0.0894], ["Al", 0.3414, 0.0811, 0.1841], ["Al", 0.629, 0.8621, 0.4457], ["O", 0.6783, 0.2897, 0.57], ["Al", 0.1225, 0.4845, 0.0621], ["O", 0.0844, 0.804, 0.8021], ["Al", 0.0804, 0.4371, 0.8226], ["O", 0.6174, 0.6996, 0.8485], ["O", 0.9598, 0.1409, 0.5604], ["O", 0.2914, 0.8303, 0.4074], ["Al", 0.9768, 0.6897, 0.7811], ["Al", 0.983, 0.0082, 0.4666], ["O", 0.3482, 0.0753, 0.343], ["Al", 0.2485, 0.0735, 0.8992], ["O", 0.4907, 0.4987, 0.9161], ["O", 0.7562, 0.1098, 0.7285], ["Hf", 0.7665, 0.0998, 0.5613], ["O", 0.7155, 0.4638, 0.8104], ["O", 0.9184, 0.631, 0.4331], ["O", 0.9457, 0.852, 0.0077], ["O", 0.9197, 0.7321, 0.2208], ["Al", 0.9882, 0.6094, 0.2875], ["O", 0.7158, 0.8489, 0.3118], ["O", 0.0999, 0.0485, 0.9084], ["O", 0.3483, 0.903, 0.1716], ["Al", 0.3328, 0.5598, 0.8876], ["O", 0.3589, 0.2527, 0.2102], ["Al", 0.5684, 0.4434, 0.0411], ["Al", 0.2579, 0.5969, 0.4029], ["O", 0.3894, 0.3164, 0.6219], ["O", 0.306, 0.8692, 0.6532], ["O", 0.3493, 0.6452, 0.2893], ["Al", 0.3641, 0.7833, 0.539], ["O", 0.5106, 0.8738, 0.0042], ["O", 0.9093, 0.7089, 0.6467], ["O", 0.7289, 0.468, 0.0493], ["O", 0.2999, 0.9267, 0.8697], ["Al", 0.2127, 0.2879, 0.1815]]}, "structure_after_r2scan": {"lattice_angstrom": [[11.455, 0.025, -0.181], [0.025, 10.928, -0.126], [-0.181, -0.126, 11.518]], "sites_fractional": [["O", 0.7202, 0.5855, 0.2557], ["O", 0.3905, 0.0476, 0.5553], ["O", 0.1245, 0.6557, 0.3624], ["O", 0.7193, 0.914, 0.8852], ["Al", 0.6597, 0.2892, 0.4145], ["O", 0.0352, 0.559, 0.7346], ["Al", 0.5859, 0.552, 0.8083], ["O", 0.7548, 0.5231, 0.5816], ["Al", 0.5138, 0.2597, 0.2275], ["O", 0.1105, 0.2978, 0.3068], ["O", 0.2795, 0.4422, 0.4315], ["O", 0.7715, 0.1812, 0.3941], ["Al", 0.6593, 0.0483, 0.8166], ["O", 0.1846, 0.1156, 0.1756], ["Al", 0.4857, 0.0674, 0.4308], ["O", 0.3443, 0.6322, 0.032], ["Al", 0.7719, 0.4313, 0.2041], ["Al", 0.0971, 0.0322, 0.2623], ["Al", 0.2341, 0.8082, 0.7748], ["Al", 0.4014, 0.8093, 0.2938], ["Al", 0.5757, 0.8448, 0.8729], ["O", 0.3102, 0.1369, 0.7628], ["Al", 0.8778, 0.7856, 0.5092], ["Al", 0.162, 0.3448, 0.4429], ["O", 0.1898, 0.4775, 0.9199], ["Al", 0.3922, 0.0053, 0.7038], ["Al", 0.068, 0.9136, 0.9337], ["O", 0.861, 0.6722, 0.8933], ["Al", 0.0416, 0.7771, 0.1234], ["O", 0.1977, 0.2256, 0.5415], ["O", 0.5316, 0.2108, 0.377], ["Al", 0.9872, 0.3278, 0.2117], ["O", 0.966, 0.4519, 0.9325], ["O", 0.7255, 0.0393, 0.1702], ["O", 0.6202, 0.017, 0.512], ["O", 0.3121, 0.6357, 0.5452], ["Al", 0.7706, 0.7349, 0.2271], ["Al", 0.3527, 0.5523, 0.1595], ["O", 0.5099, 0.9279, 0.3447], ["O", 0.3207, 0.4483, 0.7343], ["O", 0.0227, 0.8485, 0.4758], ["O", 0.3164, 0.6921, 0.8308], ["Al", 0.7468, 0.391, 0.6697], ["Al", 0.2642, 0.0942, 0.4723], ["O", 0.9532, 0.0621, 0.3052], ["O", 0.5417, 0.2938, 0.0771], ["O", 0.848, 0.2692, 0.1901], ["O", 0.844, 0.9494, 0.5087], ["O", 0.1229, 0.3074, 0.7364], ["O", 0.5298, 0.7362, 0.2354], ["O", 0.5035, 0.0887, 0.1627], ["Al", 0.1382, 0.823, 0.3832], ["Hf", 0.3371, 0.8122, 0.0132], ["O", 0.8978, 0.3629, 0.6727], ["O", 0.1374, 0.021, 0.4175], ["O", 0.6511, 0.3614, 0.2778], ["O", 0.0425, 0.4021, 0.5173], ["O", 0.1064, 0.8728, 0.24], ["O", 0.5801, 0.1413, 0.9014], ["Hf", 0.6018, 0.9185, 0.1754], ["Al", 0.8173, 0.1277, 0.2564], ["Al", 0.0191, 0.2759, 0.619], ["Hf", 0.93, 0.5381, 0.5788], ["O", 0.5449, 0.5391, 0.4324], ["Al", 0.6268, 0.6287, 0.5433], ["O", 0.0771, 0.326, 0.0933], ["Al", 0.2804, 0.2828, 0.6897], ["O", 0.5466, 0.5528, 0.6602], ["O", 0.5288, 0.9515, 0.7625], ["O", 0.516, 0.7705, 0.5201], ["O", 0.1606, 0.8263, 0.0271], ["O", 0.9244, 0.4704, 0.2483], ["O", 0.0674, 0.6156, 0.1256], ["O", 0.2409, 0.4493, 0.1521], ["Hf", 0.4084, 0.4697, 0.5755], ["O", 0.3436, 0.1217, 0.0118], ["Al", 0.4955, 0.1527, 0.0164], ["Al", 0.8053, 0.8113, 0.9694], ["Al", 0.5682, 0.5863, 0.2851], ["Al", 0.8228, 0.5088, 0.9269], ["O", 0.4993, 0.5029, 0.1658], ["O", 0.723, 0.7493, 0.5108], ["O", 0.7213, 0.7876, 0.0905], ["Al", 0.3418, 0.0819, 0.1886], ["Al", 0.6289, 0.8636, 0.4458], ["O", 0.6804, 0.2902, 0.5677], ["Al", 0.1125, 0.4805, 0.0538], ["O", 0.0802, 0.8115, 0.8056], ["Al", 0.0718, 0.4334, 0.8229], ["O", 0.6114, 0.6968, 0.8528], ["O", 0.9612, 0.1402, 0.5592], ["O", 0.2944, 0.827, 0.4114], ["Al", 0.9704, 0.6974, 0.7833], ["Al", 0.9824, 0.0107, 0.462], ["O", 0.3444, 0.082, 0.3485], ["Al", 0.2509, 0.0813, 0.8951], ["O", 0.4888, 0.4869, 0.9087], ["O", 0.7559, 0.1139, 0.7289], ["Hf", 0.7689, 0.1058, 0.5626], ["O", 0.7186, 0.4599, 0.8108], ["O", 0.9166, 0.6328, 0.4333], ["O", 0.9472, 0.8641, 0.0134], ["O", 0.921, 0.7389, 0.2229], ["Al", 0.9877, 0.6127, 0.2917], ["O", 0.7136, 0.8515, 0.314], ["O", 0.1039, 0.0601, 0.906], ["O", 0.3504, 0.9002, 0.1724], ["Al", 0.3281, 0.539, 0.8758], ["O", 0.359, 0.2567, 0.2103], ["Al", 0.5679, 0.4424, 0.0386], ["Al", 0.2607, 0.5981, 0.4011], ["O", 0.4044, 0.2983, 0.5979], ["O", 0.3032, 0.8698, 0.6559], ["O", 0.3448, 0.6438, 0.2858], ["Al", 0.3682, 0.7844, 0.5438], ["O", 0.5071, 0.8767, 0.0051], ["O", 0.9094, 0.7177, 0.6462], ["O", 0.7279, 0.4687, 0.0474], ["O", 0.298, 0.9247, 0.869], ["Al", 0.2113, 0.2885, 0.1806]]}, "run_times": ["r²SCAN and HSE06 on the channel in our DFT code, 2 runs (3 to 12 atoms): 22 to 28 s each on 16 vCPUs (AMD EPYC, Intel Xeon).", "melt and quench of the film with PET-MAD, 16 runs (142 atoms): 1,057 to 2,315 s each on 4 vCPUs (AMD EPYC, Intel Xeon).", "relaxation of the sheet on the film with PET-MAD and D3, 16 runs (178 atoms): 296 to 749 s each on 4 vCPUs (AMD EPYC, Intel Xeon).", "r²SCAN+rVV10 relaxation of the stack in our DFT code, 16 runs (178 atoms): 71 to 181 s each on 16 vCPUs (AMD EPYC, Intel Xeon).", "melt, quench and vibrations of the glass with PET-MAD, on its energy's gradient, 6 runs (120 atoms): 5,559 to 5,728 s each on 4 vCPUs (AMD EPYC).", "r²SCAN relaxation of the glass in our DFT code, 6 runs (120 atoms): 136 to 316 s each on 16 vCPUs (AMD EPYC, Intel Xeon).", "levels of the glass in our DFT code, once with HSE06 and twice with dielectric-dependent PBE0, 6 runs (120 atoms): 265 to 451 s each on 16 vCPUs (AMD EPYC, Intel Xeon)."]}